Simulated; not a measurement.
{"formula": "Y2(CN2)3", "space_group": "C2/m", "property": "point defect", "of": {"defect": "Y vacancy"}, "method": {"name": "r²SCAN supercell at one k-point, searched from several starting structures in PBEsol, corrected for its size, and set against HSE06's band edges", "program": "VASP 6.6.1, with our DFT code for the band edges and the permittivity, and pydefect 0.10.1 for the correction", "known_error": "This sort of defect wasn't checked systematically, but donors' levels deeper than 0.1 eV were 0.4 eV from measured ones on average, and anion vacancies' 0.6 eV, and localised holes were up to 0.8 eV too deep; formation energies were 0.5 eV off for Schottky and Frenkel pairs, nearly all in halides, and a like calculation of neutral oxygen vacancies was 0.8 eV off."}, "notes": ["Charges from +3 to −3 were calculated, in a supercell of 66 atoms whose images lie 10.1 Å apart. There, at one mean-value k-point, away from Γ, VASP relaxed 45 defect structures with PBEsol, and then, with r²SCAN, the best at each charge that the defect held. A relaxation stops, often at its first step in the second functional, once it is predicted to gain under 4 meV more in the first or 8 meV in the second, and that gain is counted. One that runs out of steps may have up to 50 meV left. The size correction (after Kumagai and Oba) uses a static permittivity of 7.9 to 15.9 by axis.", "At a charge of −1 or above, the vacancy's holes can bond the anions around it in many ways. So further starting structures brought those anions together, or moved one towards the empty site. The most promising new structures, if any, were also relaxed in r²SCAN, and count where it finds them clearly lower. A still lower one isn't ruled out.", "The remaining notes are on the crystal's structure and ground state.", "The gap in r²SCAN is typically 20 to 30% too narrow, by our tests."], "caution": "Some of these results are doubtful; see the notes after them.", "values": {"host_band_gap_eV": 3.57, "stable_charges": [0, -1, -2, -3], "further_charges_may_be_stable": true, "transition_levels": [{"charges": "0/-1", "above_valence_band_eV": null, "below_conduction_band_eV": null}, {"charges": "-1/-2", "above_valence_band_eV": null, "below_conduction_band_eV": null}, {"charges": "-2/-3", "above_valence_band_eV": 1.84, "below_conduction_band_eV": 1.73, "kind": "hole localised at the defect"}], "formation_energy_with_fermi_level_at_valence_band_top_eV": {"+1": 9.24, "0": null, "-1": 9.04, "-2": 9.45, "-3": 11.29}, "formation_energy_with_fermi_level_in_mid_gap_eV": 5.88, "growth_for_these_energies": {"chemical_potentials_from_elements_at_0_K_eV": {"Y": -3.31}, "in_equilibrium_with": ["elemental C", "solid YN from the Materials Project"]}, "unpaired_electrons": {"-1": 0, "-2": 1, "-3": 0}, "capture_of_a_carrier": {"charge_before": -2, "captures": "electron", "zero_phonon_line_eV": 1.73, "relaxation_energy_eV": 0.65, "mean_phonon_energy_meV": 52, "huang_rhys_factor": 12.6, "classical_barrier_to_nonradiative_capture_eV": 0.44, "emission_peak_if_radiative_eV": 1.08, "emission_width_at_300_K_eV": 0.5}}, "structure": {"cell": {"a": 14.299, "b": 3.779, "c": 5.22, "beta": 95.95}, "sites": [["Y", "4i", 0.1342, 0, 0.5704], ["C", "2a", 0, 0, 0], ["C", "4i", 0.3284, 0, 0.9057], ["N", "4i", 0.0118, 0, 0.2354], ["N", "4i", 0.31, 0, 0.6682], ["N", "4i", 0.3434, 0, 0.1377]], "relaxed_in": "r²SCAN", "starting_structure": "a calculated one from the Materials Cloud three-dimensional crystals database, as copied in the data set Massive Atomic Diversity"}, "ground_state": {"method": "r²SCAN", "program": "our DFT code", "energy_above_hull_meV_per_atom": 0, "magnetic_order": "none"}, "notes_on_the_results": {"notes": ["Aligned by the mean electrostatic potential, HSE06's valence-band top lies 0.47 eV below r²SCAN's, and its conduction-band bottom 0.31 eV above r²SCAN's, whose gap is 2.79 eV with the supercell's settings. Unless it is said below, a deep level stays put while those edges move, so its depth changes by that edge's shift.", "The level (0/−1) isn't settled: at a charge of 0, its hole might trap itself in so polar a crystal, and no distortion that would trap it was calculated. The level (−1/−2) isn't settled, since if the localised hole comes out too deep, it comes out too near the valence band. The crossing (−1/−3) doesn't depend on that, and lies 1.13 eV above the valence-band top. At the level (−2/−3) the hole is localised on and around one N (one with 1 C and 2 Y neighbours). Its energy is taken from the orbital that it empties, in the distorted cell with that orbital filled, since r²SCAN would spread it out, and moves with the valence-band top from r²SCAN to HSE06. It isn't known whether the defect can turn positive.", "At a charge of −3, its 7 nearest N (at first 2.34 to 2.51 Å away) move about 0.25 Å outwards. At a charge of −1, one N atom nearby moves 2.1 Å, into the empty site, and then has 1 N at 1.11 Å, while one other N atom moves 1.5 Å towards the site. At a charge of −2 the defect has the localised hole. 36% of its orbital is on one N, with 50% in all on three more N, up to 5.1 Å away. The first N's bond to C, of 1.24 Å, hardly changes, and its 2 bonds to Y, of 2.27 to 2.38 Å, lengthen by 0.12 Å.", "At a charge of +1 it or the atoms near it can rearrange, but the best such structure that was found misses being stable by 0.42 eV where it comes nearest: one N atom nearby moves 3.0 Å, into the empty site, and then has 2 N at 1.33 Å.", "By these energies the crystal can't form from N₂ at 1000 K and 1 bar (−1.03 eV for N), so the growth that needs the least of that gas is taken, whether or not it is the best.", "At a charge of −2 the defect can capture an electron from the conduction-band bottom, which frees 1.73 eV. The atoms then move, by 1.9 amu^½ Å in mass-weighted distance, and give 0.65 eV to phonons, so the emission peaks at 1.08 eV. Of that relaxation, 0.34 eV is the correction for the cell's size, mostly for the ions' polarisation beyond it. The motion and its forces are only those within the cell. By the forces that set off that motion, the phonons' mean energy is 52 meV, and so the Huang–Rhys factor is 13. That makes the band 0.43 eV wide at half its height in the cold, and 0.50 eV at 300 K. The two states' parabolas cross 0.44 eV up, which is the classical barrier to capture without light. Any error in HSE06's gap passes into these energies. Stiff modes rule the phonons' mean energy, so the Huang–Rhys factor is a lower bound. In our tests in GaN, this method's emission peaks were 0.15 to 0.9 eV too low.", "These further numbers aren't settled. By r²SCAN's own states, at +3, +2, +1, 0, −1, −2 and −3, without the trapped one, (0/−1) lies 0.73 eV inside the valence band.", "By this method a hole also traps itself in the perfect crystal, by 0.38 eV, so no more than the rest of its depth binds it to the defect.", "These numbers aren't settled, and are only for information. With the Fermi level at the valence-band top, the formation energy came out at 8.82 eV or less at a charge of 0. A bound isn't a run's energy, but that of the next charge with a weakly bound carrier added. Counted from the valence-band top, the runs put the level (−1/−2) at 0.41 eV.", "The size correction reaches 2.5 eV, so the energy at a charge of −3 is less sure. Only the nearest neighbours are listed, so longer bonds may be left out. HSE06 often makes so wide a gap too narrow, by a few tenths of an eV or, in the widest, by over 2 eV, so levels may lie further from one edge or both than is given, and one just inside the true gap may be missed. The edges' error also passes into the formation energies of charged states, and of those with a shallow or localised carrier."]}, "run_times": {"this_property": ["Our DFT code, r²SCAN single point (11 atoms, 72 k-points): 6 s on 4 vCPUs (Intel Xeon).", "Our DFT code, HSE06 single point with band energies (11 atoms, 72 k-points, bands at 3 k-points): 37 s on 16 vCPUs (AMD EPYC).", "Our DFT code, r²SCAN single point with band energies (11 atoms, 162 k-points, bands at 4 k-points): 8 s on 4 vCPUs (AMD EPYC).", "Our DFT code, r²SCAN DFPT Γ-point phonons, permittivity and Born charges with their ground state (11 atoms, 135 k-points, further k-points of its own for the field's response): 19 s on 16 vCPUs (AMD EPYC).", "pydefect, finite-size charge corrections, 63 runs: 2 to 4 s each on 4 vCPUs, summing to 2.3 min.", "Its runs, timed or not, include those on the perfect crystal, and any on an element, but not those behind its hull of competing phases."]}}